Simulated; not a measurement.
{"defect": "a dangling bond on Si, backed by one Ge, one O and one Si", "passivant": "SH", "place": "0.7 Å into the Si₀.₅Ge₀.₅ from interface 2, strained Si₀.₅Ge₀.₅(001) under SiO₂", "stack": "SiO₂ on strained Si₀.₅Ge₀.₅(001)", "series": ["one dangling bond's passivants (at H111, a dangling bond on Si, backed by one Ge, one O and one Si) in a stack of SiO₂ on strained Si₀.₅Ge₀.₅(001), by the passivant", "SH on the dangling bonds in a stack of SiO₂ on strained Si₀.₅Ge₀.₅(001)", "SH, at the dangling bond that H111 leaves in a stack of SiO₂ on Si(001) (model 3), and in stacks of the same bonding, by the channel's share of Ge"], "model": "The clean cell has 208 atoms and is 10.9 × 10.9 Å in the plane. It repeats 18 Å of Si₀.₅Ge₀.₅ and 12 Å of amorphous SiO₂, with no vacuum. In the plane the Si₀.₅Ge₀.₅ has r²SCAN's lattice constant of Si (a = 5.444 Å). The alloy is ordered, but its atoms that bond to the film's anions are all Si, and so are those that bear H. Its band edges are those of a 16-atom cell, which in r²SCAN lay within 0.06 eV (about 10% of the gap) of the mean of six random 64-atom ones. The film is one small, fully bonded network of about 2.2 g/cm³, which stands in for the glass. The channel's atoms with one, two and three bonds to O number 2, 5 and 2 at interface 1, and 2, 5 and 0 at interface 2. The cell has the bonds of a model of SiO₂ on Si(001). That is one of 48 networks that were annealed by switching bonds under a model of springs, with six H atoms on chosen sorts of site. The learned potential PET-MAD relaxed the lowest, and r²SCAN chose among eight for a low energy, a clean gap, a small field in the channel and a usual density. The cell was aged until 47 anneals and pushes with PET-MAD proposed nothing that r²SCAN put 0.01 eV lower. r²SCAN then relaxed its atoms and its period. A real interface has many local structures, and this is only one. The disorder of so small a cell leaves a built-in field of about 0.5 V/nm in the film, in HSE06, which shifts its levels with depth.", "method": "Plane-wave PAW DFT in our DFT code, with waves that fade out about a cutoff of 510 eV and end at 561, the one k-point (¼, ¼, ¼) and 0.01 eV of Gaussian smearing. The meta-GGA r²SCAN and the screened hybrid HSE06 each relaxed all the atoms, at a fixed lattice. The learned potential PET-MAD, which knows no charge, relaxed 11 starts of the bare defect and 48 with the passivant, and proposed their forms. Rough neutral single points, and then the relaxed states' orbitals, suggested which charges could be stable with the Fermi level between about -1.6 and 2.5 eV on HSE06's scale below. No charge past ±4 was tried, nor past ±2 in a cell that differs from the clean one only by an O atom or an added H. r²SCAN relaxed the likeliest forms, and any that were built by rule, with the charge +1, 0 or −1 when bare and 0 with the passivant. In each charge that the passivated one held, it also relaxed any new form among the lowest two that another learned potential found from those forms and 32 or more distortions. For the passivated defect that search had two rounds, whose starts and forms are counted together, repeats included. The second had more and other distortions, and handed up to twice as many forms to r²SCAN. HSE06 relaxed the lowest of them, and further starts. Each charge's lowest state was then solved again with a free spin and a search for lower electronic states. A charge counts only if it stays at the defect, and its periodic images are removed by this study's own solution of Komsa and Pasquarello's model for layered dielectrics. The single points are only of the charges that HSE06 holds. So small a cell can't show a shallow level. A layer's band edges are calculated apart, in the same functional on a k-mesh, and lined up by the potential at its inner atoms. They are the bulk material's, and lack a thin layer's confinement, though a monolayer's are those of the lone sheet. A crystal's have r²SCAN's shift from spin–orbit coupling, which nothing else has, and a glass's lie in the tails of its bands. No energy has vibrations or temperature.", "known_errors": "Against 10 measured activation energies of H₂'s reaction with dangling bonds and of the H's loss, with zero-point terms, HSE06 was 0.35 eV off on average (16% of their size). That missed our marks, but beat predicting no change between like cases. The others' mean misses were: HISS 0.36 eV (17%), r²SCAN 0.39 eV (18%). At the Si and Ge of a channel, its barriers counted from H₂ in the gas were on average 0.33 eV too low (21%), and its energies to free an H atom 0.48 eV too high (18%). Some of the measured barriers count from H₂ dissolved in the oxide, which could move that first error by 0.1 eV (6%) either way. Those are all in Si, SiGe, SiC or SiO₂, and no other material's, passivant's or step's energy was checked. r²SCAN's anharmonic X–H stretches were on average 2.6% from 12 measured ones, some of them on free surfaces. That failed our check, as it did no better between like cases than predicting no change. Against 10 measured levels of dangling bonds at Si and SiC under SiO₂, HSE06 was 0.58 eV off on average (28% of the gap). That failed our check, as it did no better between like cases than predicting no change. On Si its +1/0 levels were on average 0.31 eV too low (28%), and its 0/−1 levels 0.13 eV too high (12%). On SiC those of a C adatom over a second-layer C, which may not be the measured centre, were 2.01 eV too high (62%). Against 46 measured levels of main-group defects in bulk crystals, placed in the middle of such stacks' channels, HSE06 gave a value for 43, and was 0.13 eV off on average (7% of the gap). That missed our marks, but beat predicting no change between like cases. Against 24 measured levels of transition metals placed likewise, HSE06 was 0.18 eV off on average (13% of the gap). That passed our check. Against 9 measured levels in insulators, which are less surely assigned, HSE06 gave a value for 7, and was 0.54 eV off on average (8% of the insulator's calculated gap), mostly too low. That missed our marks, but beat predicting no change between like cases. Against 36 measured valence offsets at insulators, HSE06 was 0.73 eV off on average (36% of their size), mostly too low. That missed our marks, but beat predicting no change between like cases. HSE06's isotropic hyperfine couplings were a median of 22% from 9 measured ones. That missed our marks, but beat predicting no change between like cases. This stack's HSE06 barrier for electrons from Si₀.₅Ge₀.₅ into amorphous SiO₂, as a mean over its interfaces, is 0.70 eV (23%) under one laboratory's measurement. A 4×4 k-mesh moved r²SCAN's formation energies of seven defects by up to 0.03 eV (about 1%) in a stack on Si that is 12 Å wide, and a Si vacancy's by 0.18 eV (about 5%) in one of 11 Å. The search for forms had one round unless the method says two, and it can miss a lower one, above all in a glass. After one round, a harder search put some charge over 0.1 eV lower in r²SCAN in 18 of 70 random defects, by 0.55 eV on average (19% of those formation energies) and up to 1.3. After two, a third round did so in 8 of 50 others, by 0.47 eV on average (23% of those formation energies) and up to 1.0. A state with fewer than two unpaired electrons had our DFT code's light search for lower electronic states, and its standard one lowered none of 180 such states. In 139 defects, VASP's r²SCAN levels on the same structures differed by 0.02 eV on average (0.8% of the first layer's HSE06 gap). In 73 cases drawn at random, a wider search from another seed found a passivated form over 0.1 eV lower in r²SCAN for 21, by up to 3.44 eV (74% of its binding energy). In 69 cases, VASP's r²SCAN binding energy on the same structures differed by 0.03 eV on average (0.5%).", "notes": ["The stack was built round an H atom at this site, so a larger passivant may have less room than one that was there as the insulator grew.", "In each charge the search preferred forms in which the passivant stays as a cap on that atom. One with other bonds can be lower.", "Bare: At a level outside the gap of Si₀.₅Ge₀.₅, one of the two charges would in time give its carrier to those bands. It stays at the defect here, since this thin cell's gap is wider or its own atoms hold it.", "With the passivant: No other charge was run, as no form had an orbital at the defect that could take one in that range. This cell can't show a shallow level.", "With the passivant: The defect may have further levels in its own layer's wider gap, since a charge whose orbital lies in the bands of Si₀.₅Ge₀.₅ can't be kept on it here."], "conventions": "Edges, levels and orbitals count from each functional's own valence edge of Si₀.₅Ge₀.₅, where that layer comes nearest to the bare defect. A built-in field makes that edge vary with depth, which moves any energy that changes the charge. A binding energy is what it takes to remove the passivant, and a reaction energy is negative where passivation gives energy off. A solid element has its r²SCAN structure, a dense k-mesh, and no spin unless it's Cr, Mn, Fe, Co or Ni. An energy at an edge or at mid-gap has the Fermi level there in Si₀.₅Ge₀.₅, and each defect in its lowest held charge. Atoms keep their numbers in the clean stack, added ones follow those, and z runs across the layers. Each near atom is at its periodic image nearest the defect, so a bond may cross the cell's edge. An IAO charge is an atom's charge in our DFT code's intrinsic atomic orbitals.", "band_edges_eV": {"HSE06": {"Si₀.₅Ge₀.₅": {"valence": 0.0, "conduction": 0.74}, "amorphous SiO₂": {"valence": -4.68, "conduction": 2.8}}, "HISS": {"Si₀.₅Ge₀.₅": {"valence": 0.0, "conduction": 0.98}, "amorphous SiO₂": {"valence": -5.21, "conduction": 3.33}}, "TASK": {"Si₀.₅Ge₀.₅": {"valence": 0.0, "conduction": 0.72}, "amorphous SiO₂": {"valence": -4.43, "conduction": 4.07}}, "r²SCAN": {"Si₀.₅Ge₀.₅": {"valence": 0.0, "conduction": 0.42}, "amorphous SiO₂": {"valence": -4.05, "conduction": 2.32}}, "G₀W₀ from HSE06, in the bulk crystal, on HSE06's scale, with no like correction to the defect's levels": {"known_error": "G₀W₀'s edges aren't shown to be better than the hybrids'. It has no vertex terms or vibrations, its gap of Si is 1.41 eV, or 26% over the 1.12 measured at room temperature, and a start from r²SCAN made seven crystals' gaps 6 to 15% narrower.", "Si₀.₅Ge₀.₅": {"valence": -0.55, "conduction": 0.43}}}, "binding_energy_eV": {"against a free SH radical": {"with both in charge 0": {"HSE06": 1.35, "HISS": 1.35, "r²SCAN": 1.53}, "at the valence edge": {"HSE06": 1.24, "HISS": 1.14, "r²SCAN": 1.53}, "at mid-gap": {"HSE06": 1.35, "HISS": 1.35, "r²SCAN": 1.53}, "at the conduction edge": {"HSE06": 1.35, "HISS": 1.35, "r²SCAN": 1.53}}}, "reaction_energy_at_mid-gap_eV": {"exchanging atoms with orthorhombic S₈ and H₂ molecules": {"HSE06": 0.0, "HISS": -0.11, "r²SCAN": -0.09}, "from H₂S, giving off 1/2 H₂": {"HSE06": 0.42, "HISS": 0.39, "r²SCAN": 0.2}}, "effect on the gap of Si₀.₅Ge₀.₅": {"bare, it has a deep level in the gap; with the passivant, it is neutral across the gap": ["HSE06", "HISS"], "bare, it is neutral across the gap; with the passivant, it is neutral across the gap": ["r²SCAN"]}, "lowest_held_charges_as_the_Fermi_level_rises_through_that_gap": {"bare": {"HSE06": ["+1", "0"], "HISS": ["+1", "0"], "TASK": ["0"], "r²SCAN": ["0"]}, "passivated": {"HSE06": ["0"], "HISS": ["0"], "r²SCAN": ["0"]}}, "charge_transition_levels_eV": {"bare": {"+1/0": {"HSE06": 0.11, "HISS": 0.21, "TASK": -0.09, "r²SCAN": -0.12}, "0/−1": {"HSE06": 0.86, "HISS": 1.21, "TASK": 0.89, "r²SCAN": 0.64}}, "passivated": "No deep level was found."}, "agreement_of_the_functionals": {"spread_of_the_binding_energy_at_mid-gap": "0.18 eV, or 13% of HSE06's binding energy", "all_give_the_reaction_with_the_elements_one_sign": true, "all_give_one_effect_on_the_gap": false}, "bare_at_mid-gap_in_HSE06": [{"charge": "0", "net_spin_moment_mu_B": 1, "atoms": [{"atom": "Si1", "bonds_angstrom": {"O154": 1.634, "Si10": 2.318, "Ge9": 2.366}, "bond_angles_degrees": [108.7, 110.7, 115.5], "iao_charge": 0.57, "iao_charge_in_the_clean_stack": 0.71}], "largest_move_of_a_host_atom_angstrom": {"within 5 Å": 0.4, "beyond": 0.08}, "hirshfeld_spins": {"Si1": 0.53}, "hyperfine_couplings_MHz": [{"atom": "Si1", "isotope": "Si-29", "isotropic": -521.4, "principal_values": [-650.7, -459.2, -454.2]}, {"atom": "O187", "isotope": "O-17", "isotropic": -45.3, "principal_values": [-54.1, -40.9, -40.8]}, {"atom": "O154", "isotope": "O-17", "isotropic": -23.2, "principal_values": [-43.7, -13.4, -12.5]}, {"atom": "Si10", "isotope": "Si-29", "isotropic": -32.4, "principal_values": [-43.0, -28.7, -25.5]}], "localised_orbitals": [{"eV": -0.3, "spin": "up", "filling": 1.0, "share_on_the_near_atoms": 0.79, "largest_shares": {"Si1": 0.39, "Ge9": 0.07, "Si10": 0.07, "O154": 0.06}}], "included_correction_for_periodic_images_eV": 0.0}], "passivated_in_HSE06": [{"charge": "0", "net_spin_moment_mu_B": 0, "atoms": [{"atom": "S209", "bonds_angstrom": {"H210": 1.339, "Si1": 2.103}, "bond_angles_degrees": [84.0], "iao_charge": -0.25}, {"atom": "H210", "bonds_angstrom": {"S209": 1.339}, "iao_charge": 0.09}, {"atom": "Si1", "bonds_angstrom": {"O154": 1.636, "S209": 2.103, "Si10": 2.315, "Ge9": 2.357}, "bond_angles_degrees": [89.5, 101.7, 108.4, 112.9, 120.9, 123.0], "iao_charge": 0.76, "iao_charge_in_the_clean_stack": 0.71}], "new_bonds_angstrom": {"Si1–S209": 2.1, "S209–H210": 1.34}, "largest_move_of_a_host_atom_angstrom": {"within 5 Å": 0.45, "beyond": 0.16}, "included_correction_for_periodic_images_eV": 0.0, "near_atoms_angstrom": {"S209": [0.58, 0.53, -0.38], "H210": [-0.74, 0.51, -0.59], "Si1": [0.16, -1.04, 0.97], "O154": [-0.62, -2.1, 0.0], "Ge9": [-1.03, 0.47, 2.32], "O156": [-1.75, 2.43, -0.31], "O189": [-2.05, -1.13, -2.06], "Si129": [-1.43, -2.47, -1.35], "Si6": [-2.52, 1.71, 0.94], "O187": [3.1, 0.79, -0.47], "O207": [0.07, 2.45, -2.31], "O178": [1.85, 0.5, -2.91], "Si10": [1.81, -2.18, 2.12], "O184": [-3.55, 0.57, 0.33], "Si142": [0.54, 1.32, -3.37], "Si139": [-0.97, 3.31, -1.42], "O162": [-0.7, 0.35, -3.74], "Si133": [3.23, 0.55, -2.08], "Si136": [-2.22, -0.05, -3.28], "Si2": [3.45, 1.99, 0.62], "O165": [-2.97, 1.36, -2.94]}}], "hydrogen's_vibrations_in_r²SCAN": {"charge": "0", "stretches_with_only_that_bond's_atoms_moving_per_cm": [{"bond": "S209–H210", "length_angstrom": 1.342, "with_H": {"harmonic": 2670, "anharmonic_fundamental": 2573}, "with_D": {"harmonic": 1917, "anharmonic_fundamental": 1867}}]}, "higher_forms_with_the_passivant": {"charge 0": {"r²SCAN": [{"eV_higher": 0.07, "net_spin_moment_mu_B": 0, "new_bonds_angstrom": {"Si1–S209": 2.08, "S209–H210": 1.34}}]}}, "run_times": ["r²SCAN relaxation in our DFT code, 12 runs (207 to 208 atoms): 57 to 422 s each on 16 vCPUs (AMD EPYC, Intel Xeon).", "search of the defect's forms with the learned potential PET-MAD, 3 runs (207 to 209 atoms): 182 to 198 s each on 16 vCPUs (AMD EPYC, Intel Xeon).", "r²SCAN single point with a search for lower states in our DFT code, 4 runs (207 to 208 atoms): 113 to 187 s each on 16 vCPUs (AMD EPYC, Intel Xeon).", "r²SCAN rough single points on the proposed forms in our DFT code, 5 runs (207 to 209 atoms): 30 to 115 s each on 16 vCPUs (AMD EPYC 9755, Intel Xeon, Intel Xeon 6975P-C).", "HSE06 relaxation in our DFT code (208 atoms): 292 s on 16 vCPUs (AMD EPYC).", "HSE06 single point with a search for lower states in our DFT code, 4 runs (207 to 208 atoms): 31 to 36 s each on one H200.", "HSE06 relaxation in our DFT code, 3 runs (207 atoms): 15 to 24 s each on one H200.", "HISS single point with a search for lower states in our DFT code, 3 runs (207 atoms): 49 to 57 s each on one H200.", "HISS single point with a search for lower states in our DFT code, 2 runs (208 to 209 atoms): 49 to 64 s each on one H100.", "TASK single point with a search for lower states in our DFT code, 4 runs (207 to 208 atoms): 99 to 264 s each on 16 vCPUs (AMD EPYC, Intel Xeon).", "r²SCAN relaxation in our DFT code, 7 runs (209 atoms): 12 to 16 s each on one H100.", "relaxations with a learned potential, and not DFT, 2 runs (209 atoms): 7 to 9 s each on one shared H100.", "r²SCAN single point with a search for lower states in our DFT code (209 atoms): 12 s on one H100.", "HSE06 relaxation in our DFT code (209 atoms): 16 s on one H100.", "HSE06 single point with a search for lower states in our DFT code (209 atoms): 34 s on one H100.", "r²SCAN displacements of hydrogen in our DFT code (209 atoms): 305 s on 16 vCPUs (Intel Xeon 6975P-C)."]}